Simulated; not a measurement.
{"formula": "ScNbPd2Sn2", "space_group": "Pmn2_1", "property": "spin–orbit splittings at the band edges", "method": {"name": "r²SCAN with spin–orbit coupling", "program": "dft", "known_error": "In our tests on 11 semiconductors with no atom heavier than tellurium, r²SCAN's split-off energies were typically 5% under the measured ones (in Carrier and Wei, arXiv:cond-mat/0403409), while its gaps are usually too narrow, and its spin splittings have had only one test against measurement (Sakano et al., arXiv:1205.3005)."}, "notes": ["The bands, and so the gap, were made self-consistent with spin–orbit coupling, with no atom moved.", "Coordinates of k are in the reciprocal axes of the conventional cell.", "The remaining notes are on the crystal's structure and ground state.", "In an intermetallic compound, boride, carbide or silicide of a transition metal, the gap in r²SCAN can be too wide as well as too narrow."], "caution": "The crystal's structure or ground state is in some doubt; see the notes after the results.", "values": {"r²SCAN_gap_without_the_coupling_eV": 0.41, "r²SCAN_gap_with_the_coupling_eV": 0.4, "valence_top_at": "zone-boundary point k = (0, 0.5, 0)", "conduction_bottom_at": "near k = (0.5, 0, 0.02)", "valence_spin_splitting_meV": 0, "valence_spin_splitting_coefficient_α_eV_Å": 0.06, "conduction_spin_splitting_meV": 9, "conduction_spin_splitting_coefficient_α_eV_Å": 0.22}, "structure": {"cell": {"a": 4.429, "b": 8.897, "c": 6.283}, "sites": [["Sc", "2a", 0, 0.1219, 0], ["Nb", "2a", 0, 0.6265, 0.0069], ["Pd", "2a", 0, 0.3834, 0.2615], ["Pd", "2a", 0, 0.8659, 0.2456], ["Sn", "2a", 0, 0.1254, 0.4949], ["Sn", "2a", 0, 0.6259, 0.5109]], "relaxed_in": "r²SCAN", "starting_structure": "a calculated one from the Open Quantum Materials Database"}, "ground_state": {"method": "r²SCAN", "program": "dft", "energy_above_hull_meV_per_atom": 12, "magnetic_order": "none"}, "notes_on_the_results": {"notes": ["Without the coupling, neither edge is a threefold level that lies clear of the other bands, so no split-off energy is given.", "Spins at the valence edge: the band's two branches lie within 1 meV of each other. Near the zone-boundary point k = (0, 0.5, 0) they part by 2αk, with a linear coefficient α of 0.06 eV Å along [1 0 0] and next to nothing across it. The spins keep mostly to one axis, along [0 1 0]. Their component along it makes up 100% of their squared length, with each direction of k weighted by its splitting squared. Rashba's pattern makes up 57% of the spins' squared length, with the same weights.", "Spins at the conduction edge: the band's two branches lie 9.2 meV apart. The edge lies 0.021 Å⁻¹ from the zone-boundary point k = (0.5, 0, 0), where time reversal makes them meet, and 1.3 meV lower than the band there. Near that point they part by 2αk, with a linear coefficient α of 0.22 eV Å along [0 0 1], 0.16 along [1 0 0], and next to nothing at right angles to both. The spins keep mostly to one axis, along [0 1 0]. Their component along it makes up 100% of their squared length, with each direction of k weighted by its splitting squared. But the spin–orbit field that splits the branches keeps less to one axis than the spins do, since they follow it more fully along some axes than along others. The field's share, which is the largest α² over the sum of α² along α's three principal axes, is 65%, and counts as the overall share. Rashba's pattern makes up 50% of the spins' squared length, with the same weights.", "The remaining notes are on the crystal's structure and ground state.", "The crystal lies 12 meV per atom above another structure of this formula, one from our own calculations in space group I-42d."]}, "run_times": {"this_property": ["r²SCAN+SOC single point with band energies (12 atoms, 72 k-points, with a search for the band edges over many further k-points): 87 s on 16 vCPUs (AMD EPYC)."]}}